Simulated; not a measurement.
{"formula": "Ba3YTi2O9", "space_group": "P-3m1", "property": "band gap", "method": {"name": "HSE06, without phonons or spin–orbit coupling", "program": "dft", "known_error": "In our tests HSE06 and r²SCAN disagreed on which magnets are half-metals, as on Co₂MnSi and Co₂FeSi, and we have no test of one spin's gap against measurement."}, "notes": ["HSE06 exaggerates a metal's splitting of the spins, and can make a half-metal of one that really has no such gap, or no moments.", "The calculation keeps the crystal's symmetry, so it could miss a gap that needs orbitals or charges to order, or atoms to pair.", "The remaining notes are on the crystal's structure and ground state.", "r²SCAN can give a metal moments that are too large, or that the real one lacks, and can choose the wrong order."], "caution": "The crystal's structure or ground state is in some doubt; see the notes after the results.", "values": {"band_gap_eV": 0.0, "gap_of_one_spin_eV": 4.5}, "structure": {"cell": {"a": 5.834, "c": 7.204}, "sites": [["Ba", "1a", 0, 0, 0], ["Ba", "2d", "1/3", "2/3", 0.32], ["Y", "1b", 0, 0, 0.5], ["Ti", "2d", "1/3", "2/3", 0.828], ["O", "3e", 0.5, 0, 0], ["O", "6i", 0.1767, 0.8233, 0.6842]], "relaxed_in": "r²SCAN", "starting_structure": "a calculated one from the Alexandria database"}, "ground_state": {"method": "r²SCAN", "program": "dft", "energy_above_hull_meV_per_atom": 44, "band_gap_eV": 0.0, "magnetic_order": "ferromagnetic", "kind_of_order_is_decided_in_this_method": false}, "notes_on_the_results": {"notes": ["It is a half-metal in HSE06: the majority spin has a gap of 4.50 eV, with the Fermi level about 0.4 eV above the gap's lower edge.", "In r²SCAN it is a half-metal too.", "The remaining notes are on the crystal's structure and ground state.", "The magnetic order is undecided, since the lowest states are too close to rank with confidence.", "The ground state's Fermi level lies about 0.2 eV below a gap of about 2.9 eV, with 1 hole between them for every 15 atoms. The crystal's carriers and moments are those of holes in its anions' p bands. A functional without exact exchange spreads such holes too far, and so can a hybrid on the same symmetric structure. A real crystal would probably trap them, on single anions or in bonds between two, and not be a magnetic metal."]}, "run_times": {"this_property": ["HSE06 single point with band energies (15 atoms, 100 k-points, bands at 6 k-points, spin-polarised): 94 s on 16 vCPUs (AMD EPYC).", "PBEsol+U single point (15 atoms, 18 k-points, spin-polarised): 9 s on 4 vCPUs (AMD EPYC).", "HSE06 single point (15 atoms, 100 k-points, spin-polarised): 67 s on 16 vCPUs (AMD EPYC).", "Together these used 44 vCPU-minutes."]}}